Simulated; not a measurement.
{"formula": "C17H13NO5", "space_group": "P-1", "property": "relaxed structure and formation energy", "method": {"name": "r²SCAN+rVV10", "program": "dft", "known_error": "On molecular and organic crystals with hydrogen in our tests, none with a Hubbard U, it put 14 formation energies 0.1 eV per atom below their measured enthalpies, and made volumes 5% too small, on average. Its competing phases and elements may have used any of our builds. Put on one zero, their energies agreed within 0.13 meV per atom in nine of ten, but about one magnetic run in fifty ended in another state."}, "notes": ["The hull is built from a list of measured and predicted phases of these elements, in the same method. Most of those were relaxed by a learned potential and then loosely by DFT, which in a few left the potential's cell as it was.", "The formation energy leaves out zero-point energy, which matters with so much hydrogen.", "The cohesive energy is relative to free atoms, and not to free molecules.", "An organic compound can lie far above the hull and still keep, since its bonds change only over high barriers.", "The groups are judged by their atoms' distances, and leave out bonds to metals.", "A label such as C1 counts that element's sites, in the structure's order.", "The formation energy is relative to graphite, H₂ molecules, O₂ molecules and N₂ molecules.", "Our list of phases has no other structure of this formula, so none was compared.", "In a crystal of molecules, the gap in r²SCAN+rVV10 was typically 35 to 45% narrower than by G₀W₀ in our tests."], "values": {"formation_energy_eV_per_atom": -0.257, "energy_above_hull_meV_per_atom": 230, "cohesive_energy_eV_per_atom": 5.27, "band_gap_eV": 2.16, "gap_is_direct": false, "least_direct_gap_eV": 2.22, "density_g_per_cm3": 1.57, "volume_Å3_per_atom": 9.15, "magnetic_order": "none", "covalent_groups_of_non_metals_per_formula_unit": {"C16H9NO4": 1, "CH4O": 1}, "dimensions_of_bonding": 0, "is_polar": false, "nearest_neighbours_Å": {"H–O": 0.98, "C–H": 1.08, "C–O": 1.21, "C–N": 1.31, "C–C": 1.37}, "neighbours": {"C1, C8 and C11": "1 O at 1.33 to 1.36 Å and 2 C at 1.38 to 1.41 Å", "C2": "1 N at 1.31 Å, 1 O at 1.37 Å and 1 C at 1.44 Å", "C3": "1 N at 1.39 Å and 2 C at 1.39 and 1.40 Å", "C4 and C7": "3 C at 1.38 to 1.45 Å", "C5, C6, C9, C10, C12, C14, C15 and C16": "1 H at 1.08 to 1.09 Å and 2 C at 1.37 to 1.41 Å (C–C–C 115 to 122°)", "C13": "2 O at 1.21 and 1.39 Å and 1 C at 1.45 Å", "C17": "3 H (2 at 1.09 and 1 at 1.10 Å) and 1 O at 1.42 Å", "H1, H3, H4, H5, H6, H7, H8, H9, H10, H12 and H13": "1 C at 1.08 to 1.10 Å", "H2": "1 O at 1.00 Å, facing 1 O at 1.59 Å (O–H···O 176°)", "H11": "1 O at 0.98 Å, facing 1 N at 1.97 Å (O–H···N 148°)", "O1 and O5": "1 H at 0.98 to 1.00 Å and 1 C at 1.33 to 1.42 Å", "O2 and O3": "2 C at 1.36 to 1.39 Å (105 to 123° apart)", "O4": "1 C at 1.21 Å", "N": "2 C at 1.31 and 1.39 Å (105° apart)"}, "lowest_mixture_of_other_formulas": [{"formula": "C", "share_of_atoms": 0.472}, {"formula": "H2O", "space_group": "R-3", "share_of_atoms": 0.333, "formation_energy_eV_per_atom": -1.067, "structure_is_from": "the Materials Project"}, {"formula": "NH3·H2O", "space_group": "Pbca", "share_of_atoms": 0.194, "formation_energy_eV_per_atom": -0.675}], "energy_above_that_mixture_meV_per_atom": 230}, "structure": {"cell": {"a": 6.493, "b": 7.129, "c": 15.218, "alpha": 80.46, "beta": 78.42, "gamma": 74.09}, "sites": [["C", "2i", 0.0061, 0.0216, 0.2857], ["C", "2i", 0.008, 0.4674, 0.319], ["C", "2i", 0.0244, 0.6052, 0.1832], ["C", "2i", 0.0408, 0.3638, 0.4068], ["C", "2i", 0.0815, 0.6844, 0.0944], ["C", "2i", 0.0837, 0.2396, 0.957], ["C", "2i", 0.098, 0.7908, 0.4476], ["C", "2i", 0.1139, 0.1493, 0.573], ["C", "2i", 0.1298, 0.6842, 0.5323], ["C", "2i", 0.1626, 0.0357, 0.6524], ["C", "2i", 0.1926, 0.3914, 0.7827], ["C", "2i", 0.2209, 0.9601, 0.3034], ["C", "2i", 0.2575, 0.3064, 0.4294], ["C", "2i", 0.2652, 0.8469, 0.3828], ["C", "2i", 0.2996, 0.2408, 0.9207], ["C", "2i", 0.3601, 0.317, 0.8317], ["C", "2i", 0.4874, 0.7355, 0.8863], ["H", "2i", 0.0454, 0.1788, 0.0267], ["H", "2i", 0.1897, 0.815, 0.7918], ["H", "2i", 0.2483, 0.6847, 0.0664], ["H", "2i", 0.291, 0.6436, 0.5505], ["H", "2i", 0.3283, 0.9859, 0.6649], ["H", "2i", 0.3474, 0.0088, 0.2547], ["H", "2i", 0.348, 0.2512, 0.1152], ["H", "2i", 0.3706, 0.8544, 0.9198], ["H", "2i", 0.4292, 0.7996, 0.3978], ["H", "2i", 0.4238, 0.1794, 0.9629], ["H", "2i", 0.4454, 0.3422, 0.2365], ["H", "2i", 0.4691, 0.5947, 0.9242], ["H", "2i", 0.4741, 0.6797, 0.1972], ["O", "2i", 0.0297, 0.8614, 0.7906], ["O", "2i", 0.2031, 0.4775, 0.6955], ["O", "2i", 0.2812, 0.2009, 0.5134], ["O", "2i", 0.421, 0.3409, 0.3833], ["O", "2i", 0.4418, 0.7542, 0.7974], ["N", "2i", 0.1481, 0.5131, 0.2499]], "relaxed_in": "r²SCAN+rVV10", "before_relaxation": {"source": "a measured one from the Crystallography Open Database", "space_group": "P-1", "cell": {"a": 6.561, "b": 7.349, "c": 15.357, "alpha": 79.72, "beta": 78.98, "gamma": 74.19}, "sites": [["C", "2i", 0.0029, 0.021, 0.2915], ["C", "2i", 0.0051, 0.4755, 0.3171], ["C", "2i", 0.0152, 0.6131, 0.1824], ["C", "2i", 0.0387, 0.3697, 0.4051], ["C", "2i", 0.0695, 0.6906, 0.0942], ["C", "2i", 0.0948, 0.2328, 0.9567], ["C", "2i", 0.0963, 0.7887, 0.4514], ["C", "2i", 0.1121, 0.1516, 0.5699], ["C", "2i", 0.1279, 0.679, 0.536], ["C", "2i", 0.1619, 0.0368, 0.6485], ["C", "2i", 0.1967, 0.3817, 0.784], ["C", "2i", 0.2156, 0.9614, 0.3099], ["C", "2i", 0.254, 0.3123, 0.4283], ["C", "2i", 0.2595, 0.8476, 0.3881], ["C", "2i", 0.3072, 0.2316, 0.9203], ["C", "2i", 0.3651, 0.3055, 0.8323], ["C", "2i", 0.4928, 0.7311, 0.8832], ["H", "2i", 0.069, 0.176, 0.0198], ["H", "2i", 0.204, 0.815, 0.79], ["H", "2i", 0.221, 0.684, 0.0691], ["H", "2i", 0.273, 0.641, 0.5525], ["H", "2i", 0.307, 0.999, 0.6597], ["H", "2i", 0.324, 0.005, 0.2666], ["H", "2i", 0.345, 0.249, 0.1186], ["H", "2i", 0.383, 0.841, 0.9136], ["H", "2i", 0.403, 0.809, 0.4025], ["H", "2i", 0.421, 0.179, 0.9601], ["H", "2i", 0.439, 0.352, 0.241], ["H", "2i", 0.477, 0.599, 0.9211], ["H", "2i", 0.481, 0.696, 0.1924], ["O", "2i", 0.0326, 0.8605, 0.7855], ["O", "2i", 0.2058, 0.468, 0.6963], ["O", "2i", 0.2791, 0.2047, 0.5113], ["O", "2i", 0.4155, 0.3473, 0.3832], ["O", "2i", 0.4444, 0.7482, 0.7954], ["N", "2i", 0.1424, 0.5198, 0.2491]]}}, "measured": ["Measured at 120 K: a = 6.561 Å, b = 7.349 Å, c = 15.357 Å, α = 79.72°, β = 78.98° and γ = 74.19° (Franca et al., Acta Crystallographica E, 2003; COD 2202000). The relaxed volume is 4.9% smaller. In the measured cell, the relaxed fractional coordinates put every atom but H within 0.10 Å of its measured place, and every H within 0.22 Å. A measured place of H is often rough, above all where it was found with X-rays, which hardly see H and put it too near the atom that it is bonded to."], "notes_on_the_results": {"notes": ["DFT reaches this structure both by itself and after a learned potential has taken the relaxation's first steps. No distortion of lower symmetry was looked for, except any that an order of spins or orbitals brings, so the crystal may be unstable against one.", "The strongest bonds, judged by their lengths, form separate C₁₆H₉O₄N and CH₄O groups, and the shortest contact between those is H–O at 1.59 Å. Between atoms other than H it is O–O at 2.59 Å.", "No moments survive from a start with parallel spins.", "The band gap is indirect, from the zone-boundary point k = (0.5, 0.5, 0) to Γ. The least direct gap lies at the zone-boundary point k = (0, 0.5, 0.5). Here k is in the reciprocal axes of the conventional cell."]}, "run_times": {"relaxation_and_ground_state": ["The learned potential PET-MAD, first guess at the structure, which DFT may not use (72 atoms): 37 s on 4 vCPUs (Intel Xeon).", "r²SCAN+rVV10 single point, 2 runs (72 atoms, 18 k-points, spin-polarised): 11 to 31 s each on 16 vCPUs.", "r²SCAN+rVV10 relaxation, 4 runs (72 atoms): from 10 s (16 k-points, 2 steps) to 53 s (72 k-points, 2 steps) on 16 vCPUs, summing to 1.9 min.", "r²SCAN+rVV10 single point with band energies, 2 runs (72 atoms, 16 k-points): 27 s (bands at 59 k-points) and 32 s (bands at 70 k-points) on 16 vCPUs (Intel Xeon).", "Together these used 59 vCPU-minutes."]}}